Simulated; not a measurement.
{"formula": "K3YPu2O9", "space_group": "C2", "property": "magnetic ground state among collinear orders", "method": {"name": "r²SCAN+U (U = 1 eV on Pu)", "program": "dft", "known_error": "Our tests don't give its error for the magnetic order of a compound of Np or Pu, and it can choose the wrong order, or give one to a crystal that really has none."}, "notes": ["The moments are spins alone, and a site's is that within a sphere whose radius is about 0.4 of its atom's shortest bond.", "A label such as O5 counts that element's sites, in the structure's order.", "The values with spin–orbit coupling rest on a further run, with no atom moved and the spins started along c. All the others leave it out. A small change in an actinide's spin doesn't show that the coupling matters little.", "The moments on plutonium are the spins alone, without the orbital moment, which opposes the spin and is usually as large or larger. The real moments on plutonium, and their order, may be quite different, or they may vanish.", "With spin–orbit coupling a gap in r²SCAN+U is usually too narrow, so it needn't be nearer the real one than the gap without."], "caution": "Some of these results are doubtful; see the notes after them.", "values": {"magnetic_order": "antiferromagnetic", "kind_of_order_is_decided_in_this_method": true, "net_moment_μB_per_formula_unit": 0.0, "site_moments_μB": {"Pu": [2.02, -2.02], "O5": [0.08, -0.08], "O3": [0.12, -0.12], "O2": [0.03, -0.03], "O4": [0.09, -0.09]}, "with_spin_orbit": {"sizes_of_spin_moments_μB": {"Pu": 1.82}}, "without_it_on_the_same_k_points": {"sizes_of_spin_moments_μB": {"Pu": 2.02}}, "list_of_orders": [{"order": "the ground state's order (spins opposed in all of the Pu–Pu pairs at 4.25 Å, all at 4.28 Å, all at 6.01 Å and none at 6.04 Å)", "energy_meV_per_magnetic_atom": -10.8}, {"order": "spins opposed in all of the Pu–Pu pairs at 4.25 Å, all at 4.28 Å, none at 6.01 Å and none at 6.04 Å", "energy_meV_per_magnetic_atom": -9.8}, {"order": "spins opposed in all of the Pu–Pu pairs at 4.25 Å, none at 4.28 Å, 1/3 at 6.01 Å and 2/3 at 6.04 Å", "energy_meV_per_magnetic_atom": -8.2}, {"order": "spins opposed in all of the Pu–Pu pairs at 4.25 Å, none at 4.28 Å, 2/3 at 6.01 Å and 2/3 at 6.04 Å", "energy_meV_per_magnetic_atom": -6.7}, {"order": "parallel spins", "energy_meV_per_magnetic_atom": 0}]}, "structure": {"cell": {"a": 10.45, "b": 6.047, "c": 7.35, "beta": 90.12}, "sites": [["K", "2a", 0, 0, 0], ["K", "4c", 0.1665, 0.4934, 0.6613], ["Y", "2b", 0, 0.9995, 0.5], ["Pu", "4c", 0.166, 0.4942, 0.1671], ["O", "2a", 0, 0.5182, 0], ["O", "4c", 0.0853, 0.2366, 0.3156], ["O", "4c", 0.0902, 0.7099, 0.3287], ["O", "4c", 0.1736, 0.9809, 0.6797], ["O", "4c", 0.2436, 0.2835, 0.9951]], "relaxed_in": "r²SCAN+U (U = 1 eV on Pu)", "starting_structure": "a calculated one from the Alexandria database"}, "ground_state": {"method": "r²SCAN+U", "program": "dft", "energy_above_hull_meV_per_atom": 47}, "notes_on_the_results": {"notes": ["By their coarse meshes of k-points, the list's energies can be several meV off.", "The crystal's relaxation began in space group P-3m1 with 15 atoms in the primitive cell, and didn't keep that symmetry.", "Spins are opposed in all of the Pu–Pu pairs at 4.25 Å and in all at 4.28 Å. The spins form alternating (001) layers, 2.5 to 4.9 Å apart. The pairs that O bridges at over 140° are Pu–O–Pu at 4.25 Å (172°) and 4.28 Å (170°), all opposed.", "This is the lowest state found from ten collinear starts. The list's distances and energies, per Pu, are from rougher runs with fewer k-points, on the structure relaxed from parallel spins. With the full k-points, and relaxed only where that promised a gain, this state lies 10.8 meV per Pu below parallel spins. Relaxing this order promised next to no gain, so its structure is the one to which the parallel start relaxed. The list leaves out further states, from −3.3 up.", "The electrons with a U may settle in several states, and this is the lowest that a search found in this cell. The orbitals with a U have less symmetry than the starting structure, and the atoms were free to follow. An order of f orbitals can distort a crystal far more here than it really does. A run that starts from free atoms' orbitals, with high parallel spins, ends instead in a metal. That lies 26 meV per atom above the lowest state that a search of the orbitals finds, with both on a starting guess that a learned potential had relaxed and DFT hadn't."]}}